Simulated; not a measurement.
{"property": "core-level binding energies and their shifts (XPS)", "surface": "amorphous HfO₂ with 6.7 F per nm²", "species": "ZrCl4 (zirconium tetrachloride), adsorbed whole. Its Zr is bonded to 2 F of the surface; 2 of its Cl are each bonded to 1 Hf of the surface; 1 of its Cl is bonded to 2 Hf of the surface. Within the slab 1 Hf–F bond opened.", "structure_from": "r²SCAN+rVV10 in our DFT code relaxed it, after a search with a learned potential. It's the lowest structure found in which the adsorbate stays whole, and its reactions, which may lead lower, weren't searched for. In that functional it lies at -2.28 eV from the clean slab and the free adsorbate.", "series": ["Core levels after adsorption of compounds of Zr on amorphous HfO₂ with 6.7 F per nm², changing the ligands", "Core levels after adsorption of the compounds MCl4 on amorphous HfO₂ with 6.7 F per nm², changing the central atom M", "Core levels after adsorption of ZrCl4 on amorphous HfO₂, changing how the surface is ended"], "slab": "The slab was cut from a glass that the learned potential PET-MAD-S 1.6 quenched from the melt, and that r²SCAN+rVV10 relaxed to zero stress. Its lower part is held, and carries three split water molecules. That potential placed the water, and annealed the slab, and r²SCAN+rVV10 then chose among several forms. The top's F atoms took the places of the hydroxyls from four split water molecules. Here its cell has 55 O, 28 Hf, 8 F, 6 H, Zr and 4 Cl in all, on 1.19 nm², which makes 0.84 of the added species per nm². This is one patch of 1.2 nm² of one glass, whose sites differ from each other and from other patches'. The clean face is metastable, as a rearranged form of a slab of 97 atoms lies about 0.3 eV lower in r²SCAN+rVV10.", "definition": "A binding energy is the energy that takes one electron out of that atom's core shell, with the other electrons relaxed and the nuclei held, as in the main line of an X-ray photoelectron spectrum (XPS). It counts from the clean face's vacuum level, with the substrate's own lines held where they are on the clean face, as spectra are aligned in practice. A measured spectrum counts from the sample's Fermi level, and so lies several eV lower, so it's the distances between the lines here, the substrate's included, that compare with one. A shift is this line less the other, so that a positive one is a higher binding energy. Its initial-state part is the change in the depth of the shell's Kohn–Sham level without a hole, and its final-state part is the rest, which is negative where the hole is better screened. Satellites, multiplets and vibrations are left out.", "method": "Plane-wave PAW DFT in VASP 6.6.1, in r²SCAN, HSE06 and PBEsol, all on that one structure, with a cutoff of 450 eV, real-space projectors, Gaussian smearing of 0.05 eV, the Γ point, and the Coulomb kernel cut off across the vacuum. The PAW files are O, Hf_sv_GW, F, H, Zr_sv and Cl_GW. Each energy is the difference of two self-consistent total energies, with and without the hole (ΔSCF). The hole is spherical and has no spin, and the rest of the core is frozen. The runs have no spin. The electron leaves the slab. Our own classical correction turns the thin slab, with a hole in every cell, into a thick solid with one hole. It treats the hole as a charge in a layered dielectric (after Komsa and Pasquarello, Phys. Rev. Lett. 110, 095505, 2013), whose permittivity is the slab's own answer to a field in r²SCAN. With a hole the bands' fillings are held, with few or no empty bands, so VASP's warnings of too few bands and of their order are expected. The energy is minimised until a step gains under 3 meV, or for at most 16 steps (twice, if those still gain over 30), in PBEsol from the ground state's orbitals, and then in each other functional from the last one's. That aims at the state which grows out of the ground state, though where the hole pulls an empty level down, electrons can drift into it. Charges are Bader's, from critic2, and count the hole's own. They're only a rough guide to a shift, since a hole makes its atom's basin swell, and the border between two atoms of one element moves easily. So a species' gain of Bader electrons overstates what the hole draws from the slab, most of all where its atom is bonded to the surface. A bond here is a distance within about 0.4 Å of the sum of two covalent radii.", "scale": "The calculation gives only differences, so each functional is made to match one measured line of each element, which no shift depends on: Zr 3d5/2 at 178.8 eV from the Fermi level in zirconium (as given by the X-Ray Data Booklet), with HSE06 made to match r²SCAN on ZrCl4 gas instead; Cl 2p3/2 at 207.39 eV in HCl gas (as given by Beach, 1985); Hf 4f7/2 at 14.2 eV from the Fermi level in hafnium (as given by the X-Ray Data Booklet), with HSE06 made to match r²SCAN on HfCl4 gas instead; F 1s at 694.31 eV in HF gas (as given by Beach, 1985); O 1s at 539.9 eV in H2O gas (as given by Ozaki et al., 2016). ", "known_errors": "Our lab check was on OH, water and small molecules on oxides, half of them on TiO₂. r²SCAN missed 14 measured shifts between two lines of one element in one sample by 0.30 eV on average, or 11% of their mean size (HSE06 by 0.31 eV and PBEsol by 0.29 eV), and by 1.1 at most, and had the right sign in 14 of the 14 of 0.2 eV or more. It missed 4 distances between lines of unlike elements by 0.34 eV on average, or 0.16% (HSE06 by 0.26 eV and PBEsol by 0.53 eV), and by 0.5 at most. That met our own marks. It had no case like this one, with such a species on this sort of substrate, so these values' errors may be larger. A transition metal's own line in a compound is less sure: r²SCAN missed 6 measured shifts of Ti, Cr, Fe and Co between gases by 0.45 eV on average, or 18% (HSE06 by 0.30 eV). The scale of Zr and Hf is set in a metallic crystal, and carries over to other materials less well. On such scales r²SCAN's binding energies of gases were off from measurements by -0.1 to +0.1 eV for Sn, -1.2 to -0.3 eV for Ti, -1.1 to -0.3 eV for Cr, +0.3 to +0.4 eV for Fe and +0.2 to +0.9 eV for Co (at most 0.3%), and no other element was tested. A distance between such a line and another element's has that error too, and shifts between like compounds should be surer. On the molecules by which we chose the PAW files, r²SCAN's shifts differed on average from those of all-electron PySCF, whose whole core relaxes, by 0.05 eV for Zr (2%; 4 molecules; 0.05 eV in the final-state part alone), 0.09 eV for Cl (3%; 7 molecules; 0.03 eV in the final-state part alone), 0.04 eV for Hf (2%; 3 molecules; 0.25 eV in the final-state part alone), 0.03 eV for F (3%; 8 molecules; 0.01 eV in the final-state part alone) and 0.03 eV for O (2%; 8 molecules; 0.05 eV in the final-state part alone). In tests on a few insulators and semiconductors, a line moved by 0.03 eV on average and 0.16 at most with the holes twice as far apart, at the same coverage (21 holes, in PBEsol); by 0.03 eV on average and 0.10 at most with a thicker slab (9 holes, in PBEsol); by 0.01 eV on average and 0.08 at most with a finer k-mesh (15 holes, in PBEsol); by 0.03 eV on average and 0.13 at most with a cutoff of 600 eV and exact projectors (9 holes, in r²SCAN). Between our thin slabs of one compound, the distance of the substrate's own lines from each other varies by up to about 0.4 eV (0.7 in SrTiO₃). No shift of a surface species from a free molecule was checked against measurements, and such a one also has the error of the face's vacuum level. The lines are for this coverage, and include the field of the species in the other cells. In three PBEsol tests outside metals, a quarter of the coverage moved a line by 0.14 to 0.37 eV, or 14 to 27% of the species' change to the vacuum level. A line also depends on its structure: bonds 0.02 Å shorter moved one molecule's Hf 4f by 0.22 eV.", "not_calculated": "The lines of 1 further sort of atom in or beside the species.", "substrate": {"about": "Its own lines are of a hole on one atom near the clean slab's middle, which is only 7 Å under its outermost atoms, moved by their initial-state shifts to the mean of that element's atoms there.", "binding_energy_eV": {"Hf 4f7/2": {"r²SCAN": 21.88, "HSE06": 21.89, "PBEsol": 21.55}, "O 1s": {"r²SCAN": 535.63, "HSE06": 535.63, "PBEsol": 535.78}}, "standard_deviation_of_those_atoms'_levels_in_r²SCAN_eV": {"Hf": 0.26, "O": 0.31}, "electronic_permittivity_in_the_slab's_middle_in_r²SCAN": 4.3, "change_of_the_vacuum_level_from_the_clean_face's_in_r²SCAN_eV": 0.37}, "lines": [{"line": "Zr 3d5/2", "atom": "Zr1", "which_is": "Zr in ZrCl4, bonded to 4 Cl, and to 2 F of the surface", "atoms_like_it_with_itself": 1, "bond_lengths_ang": {"Cl": [2.33, 2.4, 2.5, 2.6], "surface F": [2.07, 2.12]}, "height_over_the_clean_face's_outermost_heavy_atom_ang": -0.2, "binding_energy_eV": {"r²SCAN": 188.88, "HSE06": 188.99, "PBEsol": 188.38}, "shifts": [{"from": "free ZrCl4's Zr bonded to 4 Cl", "eV": {"r²SCAN": -0.47, "HSE06": -0.36, "PBEsol": -0.57}, "initial-state_part_in_r²SCAN_eV": 0.65, "final-state_part_in_r²SCAN_eV": -1.12}], "in_r²SCAN": {"bader_charge_without_and_with_the_hole_e": [2.54, 2.48], "species'_gain_of_bader_electrons_with_the_hole": 0.3, "correction_for_the_hole's_images_already_included_eV": 2.89}}, {"line": "Cl 2p3/2", "atom": "Cl2", "which_is": "Cl in ZrCl4, bonded to Zr, and to 2 Hf of the surface", "atoms_like_it_with_itself": 1, "bond_lengths_ang": {"Zr": [2.6], "surface Hf": [2.88, 2.93]}, "height_over_the_clean_face's_outermost_heavy_atom_ang": -1.2, "binding_energy_eV": {"r²SCAN": 205.01, "HSE06": 205.05, "PBEsol": 204.97}, "shifts": [{"from": "free ZrCl4's Cl bonded to Zr", "eV": {"r²SCAN": -0.99, "HSE06": -0.97, "PBEsol": -1.03}, "initial-state_part_in_r²SCAN_eV": 0.23, "final-state_part_in_r²SCAN_eV": -1.22}], "in_r²SCAN": {"bader_charge_without_and_with_the_hole_e": [-0.66, 0.03], "species'_gain_of_bader_electrons_with_the_hole": 0.18, "correction_for_the_hole's_images_already_included_eV": 2.73}}, {"line": "Cl 2p3/2", "atom": "Cl3", "which_is": "Cl in ZrCl4, bonded to Zr, and to Hf of the surface", "atoms_like_it_with_itself": 2, "bond_lengths_ang": {"Zr": [2.4], "surface Hf": [3.06]}, "height_over_the_clean_face's_outermost_heavy_atom_ang": 0.0, "binding_energy_eV": {"r²SCAN": 204.92, "HSE06": 204.96, "PBEsol": 204.88}, "shifts": [{"from": "free ZrCl4's Cl bonded to Zr", "eV": {"r²SCAN": -1.08, "HSE06": -1.07, "PBEsol": -1.13}, "initial-state_part_in_r²SCAN_eV": -0.05, "final-state_part_in_r²SCAN_eV": -1.03}], "in_r²SCAN": {"bader_charge_without_and_with_the_hole_e": [-0.63, 0.07], "species'_gain_of_bader_electrons_with_the_hole": 0.17, "range_of_the_like_atoms'_initial-state_shifts_from_this_one_eV": [0.0, 0.23], "correction_for_the_hole's_images_already_included_eV": 2.9}}, {"line": "Cl 2p3/2", "atom": "Cl4", "which_is": "Cl in ZrCl4, bonded to Zr", "atoms_like_it_with_itself": 1, "bond_lengths_ang": {"Zr": [2.33]}, "height_over_the_clean_face's_outermost_heavy_atom_ang": 2.0, "binding_energy_eV": {"r²SCAN": 204.73, "HSE06": 204.79, "PBEsol": 204.72}, "shifts": [{"from": "free ZrCl4's Cl bonded to Zr", "eV": {"r²SCAN": -1.26, "HSE06": -1.24, "PBEsol": -1.29}, "initial-state_part_in_r²SCAN_eV": -0.28, "final-state_part_in_r²SCAN_eV": -0.98}], "in_r²SCAN": {"bader_charge_without_and_with_the_hole_e": [-0.56, 0.12], "species'_gain_of_bader_electrons_with_the_hole": 0.18, "correction_for_the_hole's_images_already_included_eV": 3.1}}, {"line": "Hf 4f7/2", "atom": "Hf5", "which_is": "surface Hf bonded to 5 F and O, and to Cl of the species", "atoms_like_it_with_itself": 1, "bond_lengths_ang": {"F": [1.89, 2.03, 2.11, 2.14, 2.17], "O": [1.97], "species Cl": [3.06]}, "height_over_the_clean_face's_outermost_heavy_atom_ang": -1.8, "binding_energy_eV": {"r²SCAN": 23.09, "HSE06": 23.17, "PBEsol": 22.66}, "shifts": [{"from": "the substrate's own line", "eV": {"r²SCAN": 1.21, "HSE06": 1.28, "PBEsol": 1.1}, "initial-state_part_in_r²SCAN_eV": 0.62, "final-state_part_in_r²SCAN_eV": 0.59}], "in_r²SCAN": {"bader_charge_without_and_with_the_hole_e": [2.73, 2.93], "correction_for_the_hole's_images_already_included_eV": 2.65}}, {"line": "F 1s", "atom": "F6", "which_is": "surface F bonded to Hf, and to Zr of the species", "atoms_like_it_with_itself": 2, "bond_lengths_ang": {"Hf": [2.12], "species Zr": [2.07]}, "height_over_the_clean_face's_outermost_heavy_atom_ang": -0.8, "binding_energy_eV": {"r²SCAN": 691.36, "HSE06": 691.34, "PBEsol": 691.26}, "in_r²SCAN": {"bader_charge_without_and_with_the_hole_e": [-0.74, -0.01], "correction_for_the_hole's_images_already_included_eV": 2.79}}, {"line": "Hf 4f7/2", "atom": "Hf7", "which_is": "surface Hf bonded to 6 O, and to Cl of the species", "atoms_like_it_with_itself": 1, "bond_lengths_ang": {"O": [2.05, 2.07, 2.15, 2.18, 2.19, 2.24], "species Cl": [2.88]}, "height_over_the_clean_face's_outermost_heavy_atom_ang": -3.9, "binding_energy_eV": {"r²SCAN": 22.44, "HSE06": 22.47, "PBEsol": 22.06}, "shifts": [{"from": "the substrate's own line", "eV": {"r²SCAN": 0.56, "HSE06": 0.58, "PBEsol": 0.51}, "initial-state_part_in_r²SCAN_eV": 0.63, "final-state_part_in_r²SCAN_eV": -0.07}], "in_r²SCAN": {"bader_charge_without_and_with_the_hole_e": [2.63, 2.75], "correction_for_the_hole's_images_already_included_eV": 2.45}}, {"line": "Hf 4f7/2", "atom": "Hf8", "which_is": "surface Hf bonded to 5 O and F, and to Cl of the species", "atoms_like_it_with_itself": 1, "bond_lengths_ang": {"O": [1.97, 2.05, 2.06, 2.2, 2.37], "F": [2.14], "species Cl": [2.78]}, "height_over_the_clean_face's_outermost_heavy_atom_ang": -3.4, "binding_energy_eV": {"r²SCAN": 22.48, "HSE06": 22.5, "PBEsol": 22.09}, "shifts": [{"from": "the substrate's own line", "eV": {"r²SCAN": 0.6, "HSE06": 0.61, "PBEsol": 0.54}, "initial-state_part_in_r²SCAN_eV": 0.6, "final-state_part_in_r²SCAN_eV": 0.0}], "in_r²SCAN": {"bader_charge_without_and_with_the_hole_e": [2.63, 2.77], "correction_for_the_hole's_images_already_included_eV": 2.49}}], "agreement_of_the_functionals": {"shifts_whose_sign_they_agree_on": 7, "shifts_whose_sign_they_disagree_on": 0, "their_mean_span": "0.10 eV, or 11% of the shifts' mean size"}, "clean_face's_top_atoms'_binding_energies_in_r²SCAN_eV": ["F bonded to 2 Hf, 1.6 Å deep: 691.22", "Hf bonded to 5 O and F, 3.2 Å deep: 22.53", "F bonded to Hf, 0.0 Å deep: 690.53", "Hf bonded to 6 O and F, 3.5 Å deep: 22.35", "Hf bonded to 5 F and O, 1.8 Å deep: 23.44", "Hf bonded to 3 O and 4 F, 2.7 Å deep: 22.87", "Hf bonded to 4 O and 2 F, 3.4 Å deep: 22.77"], "structure": {"about": "In Å, with z along the outward normal. The atoms with lines are numbered, and the rest of the species and the slab's nearest atoms follow.", "cell_ang": [[11.045, 0.0, 0.0], [-0.301, 10.819, 0.0], [0.0, 0.0, 25.0]], "atoms": ["Zr1 0.00 0.00 0.00", "Cl2 -2.40 0.06 -0.98", "Cl3 0.14 -2.38 0.24", "Cl4 -0.22 0.52 2.26", "Hf5 -0.95 -4.65 -1.51", "F6 -0.33 1.97 -0.53", "Hf7 -3.36 -0.25 -3.67", "Hf8 2.02 0.66 -3.14", "Cl 2.40 0.60 -0.39", "F -1.52 -5.13 0.23", "O 1.13 0.12 -4.82", "O -2.26 -5.06 -2.92", "F -0.33 -6.57 -1.78", "O -5.13 -0.45 -4.67", "O 2.96 2.23 -4.07", "O 4.02 0.16 -3.07", "O -1.54 0.74 -3.75", "F -0.10 -3.17 -2.74", "Hf -1.19 2.28 -2.44", "F 0.31 -0.10 -2.09", "F -2.46 -3.15 -1.29", "O -4.30 1.64 -3.29", "F 1.22 -4.66 -1.42", "O -2.60 -2.25 -4.14", "O -2.76 -0.16 -5.78", "O 0.63 2.36 -3.24", "O -4.63 -1.71 -2.53", "O 2.34 -1.67 -3.46", "F -2.97 3.16 -1.50", "Hf 4.90 1.55 -4.38", "Hf -3.67 -3.48 -2.96", "Hf -4.82 -0.09 -6.67", "Hf 1.83 -1.63 -5.62"]}, "run_times": ["the ground state of a slab in VASP, in PBEsol and then r²SCAN and then HSE06, with its answer to a field (102 atoms): 2,161 s on 16 vCPUs (Intel Xeon).", "a core hole of a slab in VASP, in PBEsol and then r²SCAN and then HSE06, 8 runs (102 atoms): 1,148 to 1,737 s each on 16 vCPUs (AMD EPYC, Intel Xeon)."]}